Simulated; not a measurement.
{"formula": "Ru2HfSi", "space_group": "Fm-3m", "property": "point defect", "of": {"defect": "As on Si's site"}, "method": {"name": "HSE06 supercell at one k-point, with the atoms held where r²SCAN left them after a search in PBEsol, and corrected for its size", "program": "VASP 6.6.1, with our DFT code for the band gap and the permittivities, and pydefect 0.10.1 for the correction"}, "notes": ["Only the nearest neighbours are listed, so longer bonds may be left out.", "A shallow level's depth isn't the hybrid's own, since the model takes its mass and permittivity from the study in r²SCAN.", "The remaining notes are on the crystal's structure and ground state.", "In an intermetallic compound, boride, carbide or silicide of a transition metal, the gap in r²SCAN can be too wide as well as too narrow."], "caution": "Some of these results are doubtful; see the notes after them.", "structure": {"cell": {"a": 6.146}, "sites": [["Ru", "8c", 0.25, 0.25, 0.25], ["Hf", "4a", 0, 0, 0], ["Si", "4b", 0.5, 0.5, 0.5]], "relaxed_in": "r²SCAN", "starting_structure": "a calculated one from the Open Quantum Materials Database"}, "values": {"host_band_gap_eV": 0.84, "stable_charges": [1, 0], "transition_levels": [{"charges": "+1/0", "above_valence_band_eV": 0.84, "below_conduction_band_eV": 0.0, "kind": "shallow donor"}]}, "ground_state": {"method": "r²SCAN", "program": "our DFT code", "energy_above_hull_meV_per_atom": 0, "magnetic_order": "none"}, "notes_on_the_results": {"notes": ["Charges from +1 to −1 were calculated, in a supercell of 52 atoms whose images lie 9.7 Å apart. There, at one mean-value k-point, away from Γ, VASP relaxed ten defect structures with PBEsol, and then, with r²SCAN, the best at each charge that the defect held. A relaxation stops, often at its first step in the second functional, once it is predicted to gain under 4 meV more in the first or 8 meV in the second, and that gain is counted. One that runs out of steps may have up to 50 meV left. The size correction (after Kumagai and Oba) uses a static permittivity of 54. Across a direct gap of only 0.43 eV that permittivity may be too large, and so the correction too small.", "VASP then ran HSE06 on two of the defect's structures and on the perfect cell, with the atoms held. Those are the states that were stable in r²SCAN or might become so, and the hybrid hasn't tested any other charge. The valence-band top is the perfect cell's highest level, moved by r²SCAN's step from its k-point to the true top, and the gap of 0.8 eV is HSE06's by our DFT code. These values leave out spin–orbit coupling, which narrows the ground state's gap by 0.04 eV.", "As the Fermi level rises through the gap, the defect's charge goes from +1 to 0. (+1/0) is shallow: no deeper state of its electron was found, and a hydrogen-like model with a calculated band mass of 0.6 free-electron masses binds it by under 0.01 eV. No negative state was found to be stable in the gap.", "Counting from the valence-band top, the study from r²SCAN's energies, in the same gap, has (+1/0) shallow, under 0.01 eV from the conduction-band bottom by a hydrogen-like model.", "At a charge of +1, it has 8 Ru at 2.68 Å and 6 Hf at 3.08 Å, where Si had 8 Ru at 2.66 Å and 6 Hf at 3.07 Å.", "In HSE06 some of the charge is in a band at a charge of 0, so that state is left out.", "This method can miss carriers that trap themselves on low-spin Co in its oxides, so it may miss one on Ru here, and a shallow level may in truth be deep. At a charge of −1 the extra electrons spread widely from each of the search's usual starting structures that settled in PBEsol, whose conduction band lies too low. So four distorted starting structures were relaxed again at a k-point where that band lies 0.29 eV higher. None gave a settled structure with those electrons localised in the gap. A DX centre isn't ruled out.", "These further numbers aren't settled. A state at a charge of 0 isn't counted, since some of the charge is in a band. If it is counted, then by HSE06's own states, at +1 and 0, (+1/0) lies 0.04 eV inside the conduction band. The energy of so spread an electron depends on the cell. At its one k-point, the perfect crystal's lowest empty level lies 0.32 eV above the conduction-band bottom, and the electron gains up to 0.17 eV by exchange with itself."], "on_the_method": {"known_error": "Twenty donors' levels were 0.13 eV from measured ones on average, but the eight deeper than 0.1 eV were 0.3 off and the worst 1.2."}}, "run_times": {"this_property": ["Our DFT code, r²SCAN single point (4 atoms, 6×6×6 k-mesh): 5 s on 4 vCPUs (Intel Xeon).", "Our DFT code, HSE06 single point (4 atoms, 6×6×6 k-mesh): 8 s on 16 vCPUs (Intel Xeon).", "Our DFT code, r²SCAN single point with band energies (4 atoms, 7×7×7 k-mesh, bands at 4 k-points): 5 s on 4 vCPUs (Intel Xeon).", "Our DFT code, r²SCAN DFPT Γ-point phonons, permittivity and Born charges with their ground state (4 atoms, 9×9×9 k-mesh, 14×14×14 k-mesh for the density and further k-points of its own for the field's response): 35 s on 4 vCPUs (AMD EPYC).", "pydefect, finite-size charge corrections, 10 runs: 2 to 3 s each on 4 vCPUs (AMD EPYC), summing to 22 s.", "Its runs, timed or not, include those on the perfect crystal, and the semilocal search for the defect's structures."]}}